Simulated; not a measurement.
{"fragment": "SiN", "formula": "SiN", "face": "NbSi₂(10-12)", "about": "Part of a survey of atoms and small clusters of C, B, Si and P, some with N or O, which a precursor or co-reactant might leave in the thermal atomic layer deposition of NbSi2 on itself. The slab was cut from the crystal at rev-vdW-DF2's lattice (a = 4.810, c = 6.607 Å), and is 7.6 Å thick, with its lowest 52% of atoms held and Si outermost. In rev-vdW-DF2 it had the lowest surface energy, by only 1 to 3%, of 24 endings of 6 low-index faces that aren't polar, each in its smallest cell, at chemical potentials midway between those of the film's equilibria with its two neighbouring solids. In rev-vdW-DF2's tests of this slab with Cl, CO and an adatom, a finer k-mesh than the energies' moved an energy of adsorption by up to 0.006 eV (0.5%), a wider cell (where the site was the same) by 0.01 eV (1.0%), and more held layers by 0.03 eV (2.5%), where the percentages are of those energies' mean size.", "method": "Plane-wave PAW DFT. rev-vdW-DF2 made the structures and vibrations, from starts that learned potentials proposed, and r²SCAN+rVV10, optB88-vdW and RPBE are single points on those structures. optB88-vdW is close kin to rev-vdW-DF2, so their agreement shows little, and RPBE has no dispersion, so it binds large fragments too weakly. A star marks what is adsorbed. Each fragment is alone in its cell on a clean face, where a film that grows is crowded and rough. Energies are electronic, with no zero-point energy unless they say so. The slab is Nb27Si60, with its lowest 45 atoms held, in a cell of 1.53 nm² by 22.5 Å, with a dipole correction. Its k-mesh is 2×2 shifted for structures and 3×3 shifted for energies, which are extrapolated from a Gaussian smearing of 0.2 eV. Each energy had a search for lower electronic states. rev-vdW-DF2's also tested for a magnet, and the other methods have spin only where it found one. Free molecules and solids were relaxed in rev-vdW-DF2 too, in cells and meshes of their own, and each method has one cutoff for them and the slab. Atoms count as bonded within 1.22 times the sum of their covalent radii plus 0.1 Å, and hollows of different stacking aren't told apart. Wavenumbers are with the slab held still, so by the reduced mass the stretch of a bond to one of its atoms is too low, by up to about half where that atom is much the lighter.", "search": "The learned potential PET-MAD relaxed 40 starts, which were made by docking it at random sites. It then tried 16 changes to the lowest. Another learned potential relaxed 48 more starts. DFT relaxed 3 of the proposed structures.", "known_errors": ["Against 9 binding energies of H, O and small molecules on Ru, Rh and Ir, derived from measurements, the mean absolute error was 0.33 eV (29% of the mean size) in rev-vdW-DF2, 0.49 (43%) in r²SCAN+rVV10, 0.33 (29%) in optB88-vdW and 0.29 (25%) in RPBE. In rev-vdW-DF2, all of them were too strong. RPBE's error is mostly that of NH₃ and two alkanes, which it binds too weakly or not at all. In rev-vdW-DF2, 7 differences between them of over 0.2 eV (0.61 on average) were 25% off, and 100% had the right sign. So rev-vdW-DF2 missed our pass mark (0.2 eV and 25%, with differences under 50% off and 85% right in sign). Trends between faces are barely tested. No measured case had a halogen, a precursor or a large ligand, or was on Mo or a compound.", "No measured case had B, Si, P, a bare cluster or a C–C scission, and the error in an energy of formation grows with each atom.", "A random 75 early fragments were searched again, about three times as hard and from another seed. In rev-vdW-DF2 that found a state over 0.1 eV lower (3% of a mean formation energy) in 6 of them, by at most 0.8 eV. The larger ones among them had had about 50 to 65 starts on PET-MAD, where later ones have 112."], "first_starts_that_became_something_else_on_PET-MAD": {"N* + Si*": 2}, "formation_energy_eV": {"reaction": "NH3(g) + SiH4(g) → SiN* + 3.5 H2(g)", "rev-vdW-DF2": -1.17, "r²SCAN+rVV10": -0.94, "optB88-vdW": -1.18, "RPBE": -0.42, "range": "0.76 eV, 82% of their mean size (0.24 eV without RPBE)", "signs": "agree"}, "in_rev-vdW-DF2": {"bonded": "N to 2 Nb and 1 Si; Si to 2 Nb and 2 Si", "bonds_to_the_slab_Å": {"N1–Si(s)": [1.79], "N1–Nb(s)": [2.19, 2.26], "Si2–Si(s)": [2.61, 2.63], "Si2–Nb(s)": [2.93, 2.98]}, "own_bonds_Å": {"N1–Si2": 1.79}, "bader_charge_e": -1.22, "bader_charges_e": {"N1": -2.02, "Si2": 0.8}, "work_function_eV": {"clean": 4.98, "with_it": 4.9}, "d_band_centre_of_the_bonded_atoms_when_clean_eV": 0.6, "largest_move_of_a_slab_atom_Å": 0.71, "wavenumbers_cm-1": "184 199 271 372 418 759", "poses_and_their_eV_above_it_on_the_structures_mesh": [["N to 2 Nb and 1 Si; Si to 2 Nb and 2 Si", 0.0], ["N to 1 Nb and 2 Si; Si to 2 Nb and 1 Si", 0.25], ["N to 2 Nb and 1 Si; Si to 1 Nb and 2 Si", 0.28]], "structure_Å": "N1 0.00 0.00 0.06; Si2 0.48 1.51 0.87; Nb(s) -1.18 1.05 -1.56; Nb(s) 1.80 -0.10 -1.19; Si(s) -1.21 -1.30 -0.12; Si(s) -0.33 3.49 -0.66; Si(s) 2.61 2.35 -0.39"}, "run_times": ["a search for a fragment's poses with the learned potential PET-MAD (89 atoms): 182 s on 16 vCPUs (AMD EPYC).", "relaxations with a learned potential, and not DFT (89 atoms): 4 s on one shared H100.", "rev-vdW-DF2 relaxation of a slab, 4 runs (87 to 89 atoms): 33 to 96 s each on 16 vCPUs (AMD EPYC).", "rev-vdW-DF2 single point on a slab, with a search for lower electronic states, 3 runs (87 to 89 atoms): 16 to 330 s each on 16 vCPUs (AMD EPYC, Intel Xeon).", "r²SCAN+rVV10 single point on a slab, with a search for lower electronic states, 2 runs (87 to 89 atoms): 126 to 207 s each on 16 vCPUs (AMD EPYC).", "optB88-vdW single point on a slab, with a search for lower electronic states, 2 runs (87 to 89 atoms): 36 to 62 s each on 16 vCPUs (AMD EPYC, Intel Xeon).", "RPBE single point on a slab, with a search for lower electronic states, 2 runs (87 to 89 atoms): 31 to 80 s each on 16 vCPUs (AMD EPYC, Intel Xeon).", "rev-vdW-DF2 force constants of an adsorbate by finite differences in the DFT code (89 atoms): 179 s on 16 vCPUs (AMD EPYC)."]}